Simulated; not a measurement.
{"subject": "Segregation of Cl in place of Sc to the coincidence interface of Al3Sc(111) with N-terminated WC-type TaN(0001)", "series": ["Guests in place of Sc at the coincidence interface of Al3Sc(111) with N-terminated WC-type TaN(0001), in which the guest changes", "Cl in place of Sc at the interfaces of Al3Sc (L12), in which the other material or the faces that meet changes"], "method": "Plane-wave PAW r²SCAN, at a cutoff of 510 eV, with no spin–orbit coupling, zero-point energy or entropy. The periodic cell has 156 sites and one guest for every 0.87 nm² of the interface, 10.0 Å from its images. Its size is fixed, and its second interface, whose atoms are held, is 13.1 Å away across the Al3Sc. The learned potential PET-MAD proposed forms at the interface from 24 starts. r²SCAN relaxed 2 of those forms, mostly the likeliest to be lowest. The perfect crystal, in a cell of 108 sites, was searched likewise. Throughout, the perfect crystal included, the guest replaces one Sc atom. It may prefer another sort of site, which isn't compared here. A guest beside a vacancy wasn't tried, and a large one may lie lower there. Nor was it tried on the sites of the TaN or inside that, where it may lie lower. Relaxations ran to 0.015 eV/Å, looser than the program's default, on 4 k-points with a Gaussian smearing of 0.25 eV. Each energy is a single point on 28 k-points, at a smearing of 0.15 eV, with a search for lower electronic states, extrapolated to no smearing. In those the program solves a few k-points and interpolates to the rest, which isn't its default, and the search's trials take a coarser mesh. The other cells' meshes are about as dense. The other methods are such single points on r²SCAN's lowest structures, scaled to their own volume of Al3Sc: PBEsol (480 eV, lengths × 0.9961) and RPBE (480 eV, lengths × 1.0128). Neighbours are an element's atoms up to 1.25 times as far as its nearest. A segregation energy is a form's energy less that of the guest's lowest form in the perfect crystal, so a negative one means that the interface binds it. Whether the guest would dissolve or precipitate isn't tested.", "known_errors": "In our tests on 6 cases at interfaces, twice the area moved the lowest segregation energy by 0.04 eV on average (8% of the mean size, and at most 0.11 eV), and the change in the work of separation by 0.07 eV on average (8% of the mean size, and at most 0.18 eV). Harder searches on other potentials found a form over 0.05 eV lower, in the bulk or at the interface, in none of 20 random cases, and on the faces in 4 of 20. None of those tests had a compound wire or SiO2. ", "lab_check": "Too few measurements could be compared to pass or fail our segregation energies at interfaces. Against the only one, a loosely measured enthalpy at Al's interface with Al₂O₃, r²SCAN bound the guest too weakly, by 57% of the measured size.", "clean_interface": {"method": "r²SCAN", "surface_cells_of_wire_and_partner": [1, 4], "angle_between_their_shortest_lattice_vectors_deg": 0.0, "wire_strain_percent": 0, "partner_principal_strains_percent": [-1.6, -1.6], "wire_thickness_A": 13.1, "partner_thickness_A": 9.9, "wire_atoms_in_a_full_layer": 12, "wire_atoms_added_at_the_interface": 0, "wires_outer_layers": [{"atoms": 12, "spacing_from_the_partners_first_layer_A": 1.2}], "pairs_across_the_interface": {"Al-N": {"shortest_A": 2.01, "within_2.3_A": {"pairs_per_nm2": 31.1, "mean_A": 2.02}}, "Al-Ta": {"shortest_A": 3.06, "within_3.49_A": {"pairs_per_nm2": 31.1, "mean_A": 3.08}}, "Sc-N": {"shortest_A": 2.17, "within_2.89_A": {"pairs_per_nm2": 10.4, "mean_A": 2.17}}, "Sc-Ta": {"shortest_A": 3.2, "within_4.08_A": {"pairs_per_nm2": 10.4, "mean_A": 3.2}}}, "work_of_separation_J_m2": 5.52, "work_of_parting_one_layer_within_the_wire_J_m2": 2.63, "found_by": "learned potentials' searches over translations and the number of the wire's formula units, with the lowest forms relaxed in r²SCAN. The orientation and termination were chosen, and the interface was kept sharp."}, "in_the_perfect_crystal": [{"form": "in place of Sc", "r²SCAN": {"site_without_the_guest": {"neighbours": "12 Al at a mean 2.89 Å", "Voronoi_volume_A3": 17.1}, "guest_to_neighbours_A": {"Al": [2.85, 2.85, 2.85, 2.86, 2.86, 2.86, 2.86, 2.86, 2.86, 2.86, 2.86, 2.86]}, "guest_Voronoi_volume_A3": 16.5, "largest_move_of_the_host_A": 0.04, "guest_Bader_charge_e": -1.07}}], "at_the_interface": [{"form": "in place of Sc, 2.0 Å from the plane (the roomiest site)", "such_places_per_nm2": 3.46, "r²SCAN": {"site_without_the_guest": {"neighbours": "12 Al at a mean 2.90 Å and 6 N at a mean 4.41 Å", "Voronoi_volume_A3": 17.2}, "guest_off_that_site_A": 0.94, "guest_to_neighbours_A": {"Al": [2.34, 2.35, 2.35], "N": [3.06, 3.06, 3.06]}, "guest_Voronoi_volume_A3": 17.0, "largest_move_of_the_host_A": 0.18, "guest_Bader_charge_e": -1.16, "segregation_energy_eV": -1.2}}, {"form": "in place of Sc, 1.4 Å from the plane (the tightest site)", "such_places_per_nm2": 3.46, "r²SCAN": {"site_without_the_guest": {"neighbours": "3 N at a mean 2.17 Å and 9 Al at a mean 2.86 Å", "Voronoi_volume_A3": 13.4}, "guest_off_that_site_A": 1.19, "guest_to_neighbours_A": {"Al": [2.16, 2.34, 2.35], "N": [2.62, 2.63, 3.04]}, "guest_Voronoi_volume_A3": 15.2, "largest_move_of_the_host_A": 0.5, "guest_Bader_charge_e": -1.14, "segregation_energy_eV": -0.14}}], "lowest_form": {"segregation_energy_eV": {"r²SCAN": -1.2, "PBEsol": -0.84, "RPBE": -0.82}, "agreement": "The methods agree on the sign. In r²SCAN, PBEsol and RPBE the interface binds the guest. They span 0.38 eV, or 32% of the largest."}, "cohesion": {"method": "The cell is parted between its two materials by 13 Å of vacuum, with a dipole correction, and relaxed. The change in the work of separation is the guest's energy on the faces less that in its lowest form at the interface (Rice and Wang's measure), so a positive one strengthens it and a negative one embrittles it. This is ideal brittle parting, with no plasticity, and it matters only as far as the guest gathers there. r²SCAN relaxed 2 of the potential's forms on the faces. The two materials stay joined at the cell's second interface.", "lab_check": "This sort missed its lab check, of the sign of a guest's effect on adhesion. With the guest in the lowest form that counted on either face, r²SCAN (in some cases r²SCAN+rVV10) had the right sign in 12 of 13 cases where it lowers a measured adhesion, and in 6 of 11 where it raises one (3 of 11 before we found values on oxides' faces unsound, and stopped counting them). With the guest kept on the wire's face those were 9 of 13 and 9 of 11. Most of the measurements are loose, and a bare face can be far more reactive than a real one.", "doubts": ["Some of these results are doubtful; see the notes after them."], "with_the_guest_on_the_face_of_the_wire": {"form": "1.5 Å beyond the outermost plane of the face of Al3Sc, with one Sc site left empty 2.4 Å away", "r²SCAN": {"site_without_the_guest": {"neighbours": "9 Al at a mean 2.88 Å"}, "guest_off_that_site_A": 2.35, "guest_to_neighbours_A": {"Al": [2.36, 2.36]}, "largest_move_of_the_host_A": 0.21, "guest_Bader_charge_e": -0.93, "change_in_work_function_eV": -0.05, "segregation_energy_eV": -3.27}, "change_in_work_of_separation_eV_per_guest": {"r²SCAN": -2.06, "PBEsol": -1.77, "RPBE": -1.93}, "at_this_coverage": {"r²SCAN": {"J_m2": -0.38, "percent_of_the_clean_work": -6.9}}, "agreement": "The methods agree on the sign. In r²SCAN, PBEsol and RPBE it lowers the work of this parting, which may not be the easiest. They span 0.29 eV, or 14% of the largest."}, "with_the_guest_on_the_face_of_the_other_material": "No form there counted, so there's no value, though that parting may be the easier one.", "notes_on_the_results": {"doubts": ["The clean Al3Sc parts more easily within itself, so this isn't where the joint would break, and its own atoms may also gain by staying on the other face.", "So its faces are metastable, and the value of a guest that disturbs them is unsure by up to about 1.4 eV."]}}, "structure": {"about": "The lowest form at the interface, relaxed in r²SCAN, in Å, from the guest outwards. The interface is normal to z.", "cell": [[8.669, 5.005, 0.0], [-8.669, 5.005, 0.0], [-2.89, 1.668, 22.965]], "atoms": "Cl 0.00 0.00 0.00; Al 0.00 -1.79 1.51; Al 1.56 0.90 1.51; Al -1.55 0.90 1.51; Al -1.43 -2.51 -0.91; Al 1.44 -2.52 -0.91; Al -2.90 0.02 -0.91; Al 2.90 0.02 -0.91; Al -1.46 2.50 -0.91; Al 1.47 2.50 -0.91; N 1.40 -0.81 2.60; N -1.40 -0.81 2.60; N 0.00 1.62 2.60; Al 1.41 -0.81 -3.21; Al -1.41 -0.81 -3.21; Al 0.00 1.62 -3.21; Sc -2.92 -1.68 1.34; Sc 2.92 -1.68 1.34; Sc 0.00 3.37 1.34; Ta 0.00 0.00 4.05; N 0.00 -3.37 2.62; N -2.92 1.69 2.62; N 2.92 1.69 2.62; Sc 0.00 -3.35 -3.26; Sc -2.90 1.68 -3.26; Sc 2.90 1.68 -3.26; Al -4.39 0.80 1.46; Al -2.88 3.40 1.46; Al 4.39 0.80 1.46; Ta 1.45 -2.50 4.06; Ta -1.45 -2.50 4.06; Ta 2.89 0.00 4.06; Ta -2.89 0.00 4.06; Ta 1.44 2.51 4.06; Ta -1.44 2.51 4.06; Al 0.00 -4.99 -0.92; Al 4.32 2.50 -0.92; Al 4.35 -2.51 -0.92; N -4.37 -0.81 2.68; N 4.37 -0.81 2.68; N -1.48 4.19 2.68; Al -2.88 -3.34 -3.30; Al -4.33 -0.83 -3.30; Al 4.33 -0.82 -3.30; Al 2.88 -3.34 -3.30; N 1.44 -0.83 5.51; N -1.45 -0.83 5.51; N 0.00 1.67 5.51; Sc -5.78 0.00 -0.97; Sc 5.78 0.00 -0.97; Al 1.44 0.83 -5.64; Al -1.44 0.83 -5.64; Al 0.00 -1.66 -5.64; Al -5.78 -1.60 1.46; Ta -4.33 -2.50 4.07; N 0.00 -3.33 5.52; N 2.89 1.67 5.52; N -2.89 1.67 5.52; Ta 0.00 5.00 4.07; Ta -4.34 2.51 4.07; Sc 2.89 -1.67 -5.65; Sc 0.00 3.33 -5.65; Sc -2.89 -1.67 -5.65; N -5.78 1.63 2.68; N 5.78 1.63 2.68; Ta 0.00 0.00 6.96; N -2.89 -3.33 5.52; N 4.33 -0.83 5.52; N -4.33 -0.83 5.52; N 1.44 4.17 5.52; N -1.44 4.17 5.52; Ta 5.78 0.00 4.09; Ta -5.78 0.00 4.09; Al 4.34 0.83 -5.66; Al 1.45 -4.17 -5.66; Al -4.34 0.83 -5.66; Al -7.16 0.81 1.46; Al 7.16 0.81 1.46; Ta 1.44 -2.50 6.96; Ta -1.44 -2.50 6.96; Ta 2.89 0.00 6.96; Ta -2.89 0.00 6.96; Ta 1.44 2.50 6.96; Ta -1.44 2.50 6.96; N -7.19 -0.81 2.68; Al 7.21 -0.84 -3.30; Al -7.22 -0.84 -3.30; Sc 0.00 0.00 -8.10; N -5.78 1.68 5.52; Al 5.78 -1.66 -5.66; Al -5.78 -1.66 -5.66; Al 1.46 -2.49 -7.99; Al -1.43 2.51 -7.99; Al 2.89 -0.02 -8.00; Al -1.47 -2.49 -8.00; Al 1.42 2.52 -8.00; Al -2.89 -0.02 -8.00; N 1.45 -0.83 8.41; N -1.45 -0.83 8.41; N 0.00 1.67 8.41; Ta -4.33 -2.50 6.97; Ta -4.34 2.50 6.97; N 0.00 -3.33 8.41; N 2.89 1.67 8.41; N -2.89 1.67 8.41; Ta 5.78 0.00 6.97; Ta -5.78 0.00 6.97; Al 7.22 0.83 -5.66; Al 4.31 -2.49 -8.00; Al -4.31 -2.49 -8.00; N -2.89 -3.33 8.42; N 4.33 -0.83 8.42; N -4.33 -0.83 8.42; N 1.44 4.17 8.42; N -1.44 4.17 8.42; Ta 0.00 0.00 9.86; Sc 5.78 0.00 -8.11; Sc -5.78 0.00 -8.11; Ta 1.45 -2.50 9.87; Ta 2.89 0.00 9.87; Ta -1.45 -2.50 9.87; Ta -2.89 0.00 9.87; Ta 1.44 2.51 9.87; Ta -1.44 2.51 9.87; N -5.78 1.67 8.42; Al 1.42 -0.82 -10.52; Al -1.42 -0.82 -10.52; Al 0.00 1.64 -10.52; Sc 0.00 -3.34 -10.28; Sc 2.89 1.67 -10.28; Sc -2.89 1.67 -10.28; Ta -4.33 -2.50 9.87; Ta 0.00 5.00 9.87; Ta -4.34 2.51 9.87; Ta -8.67 0.00 6.97; N 1.40 -0.81 11.30; N -1.40 -0.81 11.30; N 0.00 1.62 11.30; Al 4.36 -0.82 -10.52; Al 2.89 -3.37 -10.52; Al -4.36 -0.82 -10.52; Ta 5.78 0.00 9.86; Ta -5.78 0.00 9.86; N 0.00 -3.34 11.23; N 2.89 1.67 11.23; N -2.89 1.67 11.23; Al 8.67 -0.03 -8.00; Al 5.78 1.64 -10.52; N 4.38 -0.81 11.30; N -4.38 -0.81 11.30; N -1.49 4.20 11.30; Al 7.20 -0.82 -10.52; Al -7.20 -0.82 -10.52; N 5.78 1.62 11.30; N -5.78 1.62 11.30; N -7.18 -0.81 11.30"}, "run_times": ["relaxations with the learned potential PET-MAD, which propose the guest's sites, 3 runs (108 to 156 atoms): 102 to 367 s each on 16 vCPUs (AMD EPYC, Intel Xeon).", "r²SCAN relaxation, 12 runs (108 to 156 atoms): 79 to 4,277 s each on 8 vCPUs (AMD EPYC, Intel Xeon).", "r²SCAN single point, with a search for lower electronic states, in the DFT code, 2 runs (108 atoms): 355 to 517 s each on 8 vCPUs (AMD EPYC).", "PBEsol stresses of the perfect crystal, for its lattice, in the DFT code (4 atoms): 5 s on 16 vCPUs (AMD EPYC).", "PBEsol single point, with a search for lower electronic states, in the DFT code, 2 runs (108 atoms): 137 to 139 s each on 8 vCPUs (AMD EPYC).", "RPBE stresses of the perfect crystal, for its lattice, in the DFT code (4 atoms): 5 s on 16 vCPUs (AMD EPYC).", "RPBE single point, with a search for lower electronic states, in the DFT code, 2 runs (108 atoms): 105 to 166 s each on 8 vCPUs (AMD EPYC).", "r²SCAN single point, with a search for lower electronic states, in the DFT code, 3 runs (156 atoms): 685 to 2,556 s each on 16 vCPUs (AMD EPYC, Intel Xeon).", "PBEsol single point, with a search for lower electronic states, in the DFT code, 3 runs (156 atoms): 22 to 49 s each on one H100.", "PBEsol single point, with a search for lower electronic states, in the DFT code, 2 runs (156 atoms): 28 to 46 s each on one H200.", "RPBE single point, with a search for lower electronic states, in the DFT code, 3 runs (156 atoms): 28 to 116 s each on one H100.", "RPBE single point, with a search for lower electronic states, in the DFT code, 2 runs (156 atoms): 23 to 92 s each on one H200.", "r²SCAN single point, with a search for lower electronic states, in the DFT code (156 atoms): 187 s on one H200.", "r²SCAN single point, with a search for lower electronic states, in the DFT code, 2 runs (156 atoms): 218 to 219 s each on one H100."]}